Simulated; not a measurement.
{"formula": "Hg3CdS4", "space_group": "I-42m", "property": "point defect", "of": {"defect": "interstitial H"}, "method": {"name": "DD-RSH-CAM supercell at one k-point, with the atoms held where r²SCAN+rVV10 left them after a search in PBEsol, and corrected for its size", "program": "VASP 6.6.1, with our DFT code for the band gap and the permittivities, and pydefect 0.10.1 for the correction", "known_error": "Hydrogen's levels were 0.13 eV from measured ones on average in eight semiconductors."}, "notes": ["Those differ slightly, which adds to the error of any difference between the runs, and can by itself fail a check.", "Charges from +1 to −1 were calculated, in a supercell of 48 atoms whose images lie 11.0 Å apart. There, at one mean-value k-point, away from Γ, VASP relaxed eleven defect structures with PBEsol, and then, with r²SCAN+rVV10, the best at each charge that the defect held. A relaxation stops, often at its first step in the second functional, once it is predicted to gain under 4 meV more in the first or 8 meV in the second, and that gain is counted. One that runs out of steps may have up to 50 meV left. The size correction (after Kumagai and Oba) uses a static permittivity of 18.3 to 18.4 by axis, from our DFT code's perturbation theory with r²SCAN. That functional gives this crystal a direct gap of only 0.24 eV, so the permittivity is a rough one, from a coarse k-mesh that avoids the points of high symmetry.", "A shallow level's depth isn't the hybrid's own, since the model takes its mass and permittivity from the study in r²SCAN.", "The remaining notes are on the crystal's structure and ground state.", "The ground state's two gaps alone don't show whether spin–orbit coupling has inverted the bands."], "caution": "Some of these results are doubtful; see the notes after them.", "values": {"host_band_gap_eV": 0.99, "stable_charges": [1, 0], "transition_levels": [{"charges": "+1/0", "above_valence_band_eV": 0.99, "below_conduction_band_eV": 0.0, "kind": "shallow donor"}]}, "structure": {"cell": {"a": 5.883, "c": 11.767}, "sites": [["Hg", "2a", 0, 0, 0], ["Hg", "4d", 0, 0.5, 0.25], ["Cd", "2b", 0, 0, 0.5], ["S", "8i", 0.2484, 0.2484, 0.3758]], "relaxed_in": "r²SCAN+rVV10", "starting_structure": "a calculated one from the Alexandria database"}, "ground_state": {"method": "r²SCAN+rVV10", "program": "our DFT code", "energy_above_hull_meV_per_atom": 35, "magnetic_order": "none"}, "notes_on_the_results": {"notes": ["VASP then ran DD-RSH-CAM on two of the defect's structures and on the perfect cell, with the atoms held. Those are the states that were stable in r²SCAN or might become so, and the hybrid hasn't tested any other charge. The valence-band top is the perfect cell's highest level, moved by r²SCAN's step from its k-point to the true top, and the gap of 1.0 eV is DD-RSH-CAM's by our DFT code. These values leave out spin–orbit coupling, which narrows the ground state's gap by 0.05 eV. DD-RSH-CAM's share of exact exchange falls from 100% at short range to 10% at long range, which is the inverse of the crystal's electronic permittivity, and is half way between at 0.4 Å.", "As the Fermi level rises through the gap, the defect's charge goes from +1 to 0. (+1/0) is shallow: no deeper state of its electron was found, and a hydrogen-like model with a calculated band mass of 0.07 free-electron masses binds it by under 0.01 eV. No negative state was found to be stable in the gap.", "Counting from the valence-band top, the study from r²SCAN+rVV10's energies, in HSE06's gap of 0.8 eV, has (+1/0) shallow, under 0.01 eV from the conduction-band bottom by a hydrogen-like model.", "At a charge of +1, it has 1 S at 1.36 Å, and one Hg atom has moved 0.8 Å away from it.", "In DD-RSH-CAM some of the charge is in a band at a charge of 0, so that state is left out.", "These further numbers aren't settled. A state at a charge of 0 isn't counted, since some of the charge is in a band. If it is counted, then by DD-RSH-CAM's own states, at +1 and 0, (+1/0) lies 1.17 eV inside the conduction band. The energy of so spread an electron depends on the cell. At its one k-point, the perfect crystal's lowest empty level lies 1.43 eV above the conduction-band bottom, and the electron gains up to 0.18 eV by exchange with itself.", "Only its likeliest places were calculated, so a lower one may have been missed. With so narrow a gap in r²SCAN the bands are far from parabolic, so the band mass is rough, and so is a shallow level's depth. Only the nearest neighbours are listed, so longer bonds may be left out.", "The remaining notes are on the crystal's structure and ground state.", "In r²SCAN+rVV10, a gap as narrow as this crystal's is often half the real one, or less."]}, "run_times": {"this_property": ["Our DFT code, r²SCAN DFPT permittivity and Born charges with their ground state (8 atoms, 200 k-points, 10×10×10 k-mesh for the density and further k-points of its own for the field's response): 41 s on 16 vCPUs (AMD EPYC).", "Our DFT code, RPA@r²SCAN dielectric matrix at one q-point with its ground state (8 atoms, 4 k-points, 849 empty bands, 150 eV screening cutoff): 19 s on 16 vCPUs (AMD EPYC).", "Our DFT code, DD-RSH-CAM single point (8 atoms, 75 k-points): 44 s on 16 vCPUs (AMD EPYC).", "Our DFT code, DD-RSH-CAM's screened stand-in single point with band energies (8 atoms, 75 k-points, bands at 3 k-points): 63 s on 16 vCPUs (AMD EPYC).", "Our DFT code, r²SCAN single point, 2 runs (8 atoms): 7 s (200 k-points) and 10 s (75 k-points) on 4 vCPUs.", "Our DFT code, r²SCAN single point with band energies, 3 runs (8 atoms): from 7 s (147 k-points, bands at 3 k-points) to 22 s (147 k-points, bands at 70 k-points) on 4 vCPUs, summing to 37 s.", "Our DFT code, HSE06 single point (8 atoms, 75 k-points): 35 s on 16 vCPUs (AMD EPYC).", "Our DFT code, HSE06 single point with band energies (8 atoms, 75 k-points, bands at 3 k-points): 58 s on 16 vCPUs (AMD EPYC).", "Our DFT code, r²SCAN DFPT permittivity and Born charges with their ground state (8 atoms, 75 k-points): 9.1 min on 4 vCPUs (AMD EPYC).", "Our DFT code, r²SCAN DFPT Γ-point phonons with their ground state (8 atoms, 75 k-points): 7.1 min on 16 vCPUs (AMD EPYC).", "pydefect, finite-size charge corrections, 13 runs: 2 to 3 s each on 4 vCPUs (AMD EPYC), summing to 31 s.", "Its runs, timed or not, include those on the perfect crystal, and the semilocal search for the defect's structures."]}}